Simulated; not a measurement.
{"material": "amorphous SiO₂/largely crystalline HfO₂ with an oxide layer of 75% Sc and 25% Mo", "family": "dipole layers between amorphous silica and largely crystalline hafnia", "design": {"dopant": "Sc", "codopant": "Mo", "share": 25}, "added_cations_1e14_per_cm2": {"Mo": 1.81, "Sc": 5.44}, "method": "Learned potentials made this structure. NEP89 quenched the two films, and PET-MAD relaxed them, and then, with every mass set to 25 u, melted the middle of the stack at 5000 K, held it at 3200 K for 4.5 ps, cooled it to 1400 K in 9 ps and then to 100 K, and relaxed it. r²SCAN at 500 eV (PAW, Γ point, dipole correction) then relaxed it for up to 12 steps, towards 0.12 eV/Å. Atoms tagged 0 stayed where the potentials put them, and those tagged 2 moved as one body. The undoped stacks' and crystalline oxides' values were calculated beforehand in the DFT code, with the same PAW files. A threshold shift is the vacuum step of a blank, which is the same stack with a layer of HfO₂, less this stack's.", "check_against_measurements": "This method missed its check: for six elements, differences between mean shifts were 0.32 V off, where 0.25 was allowed and predicting no change gives 0.44. That supports a large change's direction, and not its size. The other quantities are unchecked. No measured shift was compared for Mo. Measured with Sc alone, in other stacks: −0.05 V for a whole film of its oxide, with fixed charge taken out (Adachi et al., ECS Transactions 11(4), 157, 2007).", "limits": "There is no silicon channel, gate metal or fixed charge, and the layer was put at the interface by hand. The potentials have no explicit long-range electrostatics. PET-MAD's energies favour large dipoles more than r²SCAN's do, so it probably exaggerates differences between layers. The slab's free faces can set its gap. The melt's height is fixed by an assumed volume for each oxide, which the added thickness mostly repeats.", "note": "This is one small glass. Its step scatters from glass to glass by 0.6 to 1.2 V, depending on the layer, so only the mean of many is a prediction. A state's shares are as the DFT code divides it among the atoms, and another division would give other shares.", "zero_of_the_shifts": "The blank only adds HfO₂ to HfO₂, which should shift nothing, yet its vacuum step lies 0.26 ± 0.05 V from that of the stack with no layer, for an unknown cause. So the zero of these shifts is unsure by about that much, and those from the blank were mostly more negative than the measured ones. This layer's mean shift is negative from the blank and positive from the stack with no layer, so the calculation doesn't show which way it moves a threshold.", "threshold_shift_of_all_cells_V": {"mean": -0.052, "standard_error": 0.078, "cells": 125, "mean_from_the_stack_with_no_layer": 0.204}, "r2SCAN": {"vacuum_step_hafnia_less_silica_eV": -1.829, "slab_gap_eV": 3.148, "highest_filled_state_shares": {"O": 0.94, "Si": 0.04, "Hf": 0.0, "Mo": 0.01, "Sc": 0.01}, "lowest_empty_state_shares": {"O": 0.38, "Si": 0.0, "Hf": 0.01, "Mo": 0.55, "Sc": 0.06}, "threshold_shift_V": -0.029, "largest_force_left_eV_per_angstrom": 0.105, "dopants": {"Mo": {"effective_coordination_number": 3.9, "oxygen_bond_angstrom": 1.799, "share_of_its_oxygens_on_Si": 0.0, "share_of_its_oxygens_on_Hf": 0.38}, "Sc": {"effective_coordination_number": 4.73, "oxygen_bond_angstrom": 2.071, "share_of_its_oxygens_on_Si": 0.21, "share_of_its_oxygens_on_Hf": 0.58}}, "Si_O_Si_bridges": 45, "oxygens_on_one_Si": 6, "O_O_bonds": 0}, "structure_from_the_learned_potentials": {"cell_angstrom": [10.5, 10.5, 29.0], "elements": "O O Si O Si O O O O O Si Si O O O O O O O Si O O Si O O O O O Si O O O O Si O Si O Si O O Si O O O Si O O O Si O Si Si Si Si Si O O O O O O O O O Si Si Si Si O Si O Si Hf O O O Hf Hf O O O O O O Hf Hf O O O O O O O O O O O O O O O Hf Hf O O Hf Hf O O Hf Hf O O O Hf O O Hf Hf Hf O Hf O O O O O Hf O O Hf Hf O Hf O O O O Hf Hf O O Hf Hf O Mo O Sc O O O O Sc Mo O O O Sc O Sc O Sc Sc O O O O", "tags": "00010011011110000011101100110101000001010110010010111111110011111000000011221221212122212111122122222211211112222122112211212112221121111212111211111111111111111111111", "positions_angstrom": [[3.497, 2.172, 6.145], [4.709, 10.22, 8.472], [0.591, 2.062, 8.507], [7.488, 2.619, 9.118], [2.102, 1.363, 6.155], [1.678, 7.81, 5.047], [0.987, 2.183, 10.068], [3.008, 3.613, 11.319], [9.574, 1.588, 8.163], [8.677, 0.763, 10.509], [6.796, 3.979, 9.595], [9.182, 4.74, 11.217], [5.465, 3.684, 10.47], [1.025, 2.388, 5.49], [9.637, 4.157, 6.238], [4.038, 8.484, 5.699], [7.383, 0.137, 8.114], [5.687, 0.768, 6.305], [4.928, 5.189, 12.558], [4.309, 4.558, 11.169], [10.06, 5.697, 10.154], [10.448, 8.305, 8.78], [4.653, 1.02, 9.45], [7.699, 4.871, 10.586], [1.365, 6.654, 7.428], [8.922, 6.267, 7.858], [8.289, 7.637, 10.114], [2.287, 7.773, 9.707], [2.509, 8.99, 5.805], [7.144, 9.32, 11.742], [2.26, 10.498, 5.28], [3.326, 1.168, 10.302], [4.19, 7.248, 8.076], [8.236, 1.189, 8.982], [9.948, 6.637, 5.512], [6.011, 10.142, 7.446], [7.526, 5.428, 5.818], [3.836, 7.306, 9.681], [5.747, 3.474, 6.22], [4.863, 7.754, 13.35], [4.978, 2.168, 6.759], [9.449, 8.206, 12.45], [9.51, 5.348, 12.671], [4.911, 2.234, 8.403], [9.001, 5.64, 6.367], [7.114, 6.83, 12.38], [5.216, 6.1, 6.18], [1.629, 1.094, 7.704], [8.78, 1.587, 11.94], [0.963, 3.523, 7.867], [5.778, 6.425, 13.173], [9.467, 6.968, 9.222], [4.121, 8.811, 12.32], [2.28, 2.148, 11.081], [8.055, 7.994, 11.689], [3.957, 5.796, 10.203], [6.177, 6.106, 14.758], [1.852, 1.547, 12.474], [6.573, 4.87, 8.273], [2.074, 9.091, 7.358], [4.9, 10.249, 12.584], [4.529, 8.288, 10.79], [9.718, 1.04, 13.102], [5.913, 0.836, 10.439], [6.296, 0.166, 11.846], [6.244, 4.941, 6.666], [4.938, 7.596, 6.708], [1.471, 7.997, 8.353], [6.199, 8.6, 6.98], [1.042, 6.544, 5.829], [1.518, 5.007, 5.545], [0.704, 3.779, 6.265], [9.77, 9.005, 19.906], [4.615, 5.283, 20.189], [6.373, 6.554, 22.138], [9.873, 4.031, 21.948], [6.27, 4.113, 19.734], [8.123, 5.438, 22.43], [8.118, 9.318, 23.884], [0.306, 7.701, 17.072], [6.373, 4.029, 21.946], [8.112, 4.765, 20.246], [2.872, 6.553, 22.139], [0.454, 9.42, 14.99], [4.622, 5.439, 22.43], [1.121, 0.191, 22.416], [8.126, 6.879, 23.95], [4.629, 2.782, 20.074], [9.872, 1.31, 22.13], [8.115, 0.476, 16.38], [1.141, 6.859, 14.499], [9.644, 2.24, 18.735], [8.129, 7.937, 19.725], [4.62, 9.318, 23.887], [4.622, 6.878, 23.953], [1.226, 2.751, 20.009], [6.37, 9.282, 21.934], [4.62, 4.065, 23.899], [9.872, 6.556, 22.128], [4.62, 1.623, 23.944], [9.873, 9.285, 21.932], [6.373, 8.028, 23.52], [1.122, 6.429, 18.535], [1.083, 10.445, 20.256], [2.872, 9.279, 21.933], [7.006, 4.787, 16.058], [9.976, 3.987, 19.784], [1.155, 1.288, 16.586], [6.082, 5.068, 17.869], [1.121, 5.439, 22.429], [9.873, 8.026, 23.515], [1.123, 4.065, 23.901], [1.122, 1.622, 23.946], [10.179, 5.12, 18.229], [2.872, 8.028, 23.521], [2.871, 1.306, 22.128], [4.593, 7.917, 19.834], [4.766, 1.251, 18.801], [9.872, 2.772, 23.528], [6.372, 2.771, 23.526], [0.992, 7.91, 19.926], [1.084, 1.261, 18.689], [8.121, 4.064, 23.902], [9.861, 10.106, 18.18], [2.87, 4.029, 21.945], [7.795, 8.034, 15.708], [6.733, 2.406, 18.71], [4.62, 0.19, 22.414], [1.117, 6.878, 23.95], [6.372, 1.306, 22.132], [8.121, 0.938, 18.38], [2.911, 3.893, 19.76], [8.122, 1.623, 23.948], [2.85, 9.047, 19.755], [6.107, 7.9, 17.761], [4.298, 7.25, 16.092], [1.17, 5.236, 20.322], [1.121, 9.317, 23.886], [10.317, 5.285, 14.439], [8.122, 0.192, 22.415], [4.583, 10.415, 20.33], [8.202, 0.004, 20.263], [6.374, 8.916, 19.814], [2.872, 2.772, 23.524], [4.873, 1.335, 16.695], [5.964, 8.042, 15.97], [2.944, 2.371, 18.145], [0.705, 8.46, 13.241], [8.843, 5.199, 15.723], [2.73, 7.8, 18.027], [2.78, 5.239, 18.238], [2.915, 0.008, 18.374], [4.421, 6.545, 18.292], [3.008, 1.14, 16.28], [6.327, 10.369, 18.456], [9.222, 3.108, 11.501], [0.555, 3.551, 14.47], [6.568, 1.131, 15.354], [6.756, 3.039, 15.369], [0.815, 1.677, 14.092], [7.21, 1.295, 12.644], [1.998, 8.124, 15.988], [9.501, 9.134, 16.299], [2.98, 9.969, 15.71], [2.999, 2.074, 14.851], [2.558, 8.833, 12.615], [5.676, 9.663, 15.435]]}, "structure_after_r2SCAN": {"cell_angstrom": [10.5, 10.5, 29.0], "elements": "O O Si O Si O O O O O Si Si O O O O O O O Si O O Si O O O O O Si O O O O Si O Si O Si O O Si O O O Si O O O Si O Si Si Si Si Si O O O O O O O O O Si Si Si Si O Si O Si Hf O O O Hf Hf O O O O O O Hf Hf O O O O O O O O O O O O O O O Hf Hf O O Hf Hf O O Hf Hf O O O Hf O O Hf Hf Hf O Hf O O O O O Hf O O Hf Hf O Hf O O O O Hf Hf O O Hf Hf O Mo O Sc O O O O Sc Mo O O O Sc O Sc O Sc Sc O O O O", "tags": "00010011011110000011101100110101000001010110010010111111110011111000000011221221212122212111122122222211211112222122112211212112221121111212111211111111111111111111111", "positions_angstrom": [[3.497, 2.172, 6.145], [4.709, 10.22, 8.472], [0.591, 2.062, 8.507], [7.495, 2.622, 9.116], [2.102, 1.363, 6.155], [1.678, 7.81, 5.047], [0.988, 2.19, 10.062], [3.009, 3.571, 11.343], [9.574, 1.588, 8.163], [8.686, 0.782, 10.516], [6.789, 3.975, 9.588], [9.178, 4.778, 11.19], [5.452, 3.686, 10.453], [1.025, 2.388, 5.49], [9.637, 4.157, 6.238], [4.038, 8.484, 5.699], [7.383, 0.137, 8.114], [5.687, 0.768, 6.305], [4.94, 5.196, 12.526], [4.29, 4.543, 11.16], [10.048, 5.747, 10.143], [10.448, 8.305, 8.78], [4.645, 1.022, 9.434], [7.69, 4.873, 10.573], [1.365, 6.654, 7.428], [8.922, 6.267, 7.858], [8.248, 7.7, 10.002], [2.282, 7.768, 9.707], [2.509, 8.99, 5.805], [7.165, 9.379, 11.711], [2.26, 10.498, 5.28], [3.325, 1.143, 10.295], [4.19, 7.248, 8.076], [8.236, 1.189, 8.982], [9.948, 6.637, 5.512], [6.011, 10.142, 7.446], [7.526, 5.428, 5.818], [3.826, 7.29, 9.662], [5.747, 3.474, 6.22], [4.896, 7.788, 13.219], [4.978, 2.168, 6.759], [9.463, 8.251, 12.302], [9.492, 5.4, 12.633], [4.911, 2.234, 8.403], [9.001, 5.64, 6.367], [7.106, 6.866, 12.197], [5.216, 6.1, 6.18], [1.629, 1.094, 7.704], [8.786, 1.65, 11.914], [0.963, 3.523, 7.867], [5.809, 6.461, 13.04], [9.458, 6.994, 9.193], [4.169, 8.847, 12.198], [2.274, 2.113, 11.074], [8.053, 8.044, 11.578], [3.907, 5.786, 10.213], [6.342, 6.22, 14.58], [1.792, 1.447, 12.418], [6.573, 4.87, 8.273], [2.074, 9.091, 7.358], [4.898, 10.293, 12.488], [4.584, 8.302, 10.688], [9.642, 1.15, 13.147], [5.937, 0.883, 10.39], [6.298, 0.203, 11.787], [6.244, 4.941, 6.666], [4.938, 7.596, 6.708], [1.471, 7.997, 8.353], [6.199, 8.6, 6.98], [1.042, 6.544, 5.829], [1.518, 5.007, 5.545], [0.704, 3.779, 6.265], [10.03, 9.291, 19.534], [4.861, 5.552, 19.848], [6.625, 6.837, 21.759], [10.125, 4.314, 21.57], [6.518, 4.371, 19.382], [8.375, 5.721, 22.052], [8.371, 9.6, 23.505], [0.515, 7.971, 16.788], [6.625, 4.312, 21.568], [8.373, 5.028, 19.857], [3.125, 6.836, 21.761], [0.638, 9.653, 14.7], [4.874, 5.722, 22.051], [1.373, 0.474, 22.037], [8.378, 7.162, 23.572], [4.891, 3.043, 19.69], [10.124, 1.593, 21.751], [8.386, 0.673, 16.033], [1.229, 7.04, 14.261], [9.91, 2.518, 18.334], [8.388, 8.238, 19.352], [4.872, 9.601, 23.509], [4.875, 7.161, 23.575], [1.485, 3.023, 19.623], [6.622, 9.565, 21.556], [4.873, 4.348, 23.521], [10.125, 6.839, 21.75], [4.873, 1.906, 23.566], [10.125, 9.568, 21.554], [6.626, 8.311, 23.142], [1.387, 6.701, 18.21], [1.353, 10.735, 19.874], [3.125, 9.562, 21.555], [7.187, 4.884, 15.818], [10.235, 4.249, 19.394], [1.426, 1.504, 16.208], [6.244, 5.318, 17.564], [1.374, 5.722, 22.05], [10.125, 8.309, 23.137], [1.375, 4.348, 23.522], [1.374, 1.905, 23.568], [10.51, 5.339, 17.832], [3.125, 8.311, 23.142], [3.124, 1.588, 21.75], [4.832, 8.209, 19.492], [5.019, 1.522, 18.404], [10.125, 3.055, 23.15], [6.624, 3.054, 23.148], [1.238, 8.189, 19.599], [1.35, 1.538, 18.292], [8.373, 4.347, 23.524], [10.127, 10.392, 17.819], [3.123, 4.312, 21.566], [8.041, 8.162, 15.392], [7.006, 2.705, 18.293], [4.873, 0.472, 22.036], [1.37, 7.16, 23.572], [6.624, 1.589, 21.754], [8.385, 1.216, 18.0], [3.171, 4.151, 19.381], [8.374, 1.906, 23.57], [3.094, 9.336, 19.386], [6.38, 8.158, 17.462], [4.539, 7.456, 15.85], [1.414, 5.51, 19.961], [1.373, 9.6, 23.508], [10.47, 5.403, 14.308], [8.374, 0.475, 22.036], [4.836, 10.707, 19.947], [8.462, 0.302, 19.888], [6.619, 9.202, 19.442], [3.124, 3.054, 23.146], [5.13, 1.54, 16.296], [6.218, 8.217, 15.671], [3.212, 2.65, 17.762], [0.75, 8.596, 12.992], [9.018, 5.321, 15.601], [2.953, 8.084, 17.69], [3.038, 5.518, 17.893], [3.184, 0.274, 17.977], [4.662, 6.82, 17.963], [3.306, 1.334, 15.862], [6.587, 10.652, 18.085], [9.242, 3.147, 11.462], [0.711, 3.668, 14.299], [6.883, 1.271, 14.907], [6.997, 3.17, 15.037], [0.828, 1.737, 14.067], [7.183, 1.346, 12.614], [2.195, 8.374, 15.644], [9.682, 9.336, 16.0], [3.224, 10.165, 15.287], [3.266, 2.275, 14.453], [2.614, 8.884, 12.463], [5.955, 9.825, 15.096]]}, "run_times": ["melt and quench of 2 cells with the learned potential PET-MAD, 64 runs (167 atoms): 2,486 to 5,265 s each on 4 vCPUs (AMD EPYC, Intel Xeon).", "r²SCAN relaxation, 127 runs (167 atoms): 100 to 968 s each on 16 vCPUs (AMD EPYC, Intel Xeon).", "HSE06 single point, 4 runs (167 atoms): 435 to 449 s each on 16 vCPUs (AMD EPYC)."]}